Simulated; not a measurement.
{"material": "amorphous SiO₂/largely crystalline HfO₂ with an oxide layer of 75% Ga and 25% Mo", "family": "dipole layers between amorphous silica and largely crystalline hafnia", "design": {"dopant": "Mo", "codopant": "Ga", "share": 75}, "added_cations_1e14_per_cm2": {"Ga": 5.44, "Mo": 1.81}, "method": "Learned potentials made this structure. NEP89 quenched the two films, and PET-MAD relaxed them, and then, with every mass set to 25 u, melted the middle of the stack at 5000 K, held it at 3200 K for 4.5 ps, cooled it to 1400 K in 9 ps and then to 100 K, and relaxed it. r²SCAN at 500 eV (PAW, Γ point, dipole correction) then relaxed it for up to 12 steps, towards 0.12 eV/Å. Atoms tagged 0 stayed where the potentials put them, and those tagged 2 moved as one body. The undoped stacks' and crystalline oxides' values were calculated beforehand in the DFT code, with the same PAW files. A threshold shift is the vacuum step of a blank, which is the same stack with a layer of HfO₂, less this stack's.", "check_against_measurements": "This method missed its check: for six elements, differences between mean shifts were 0.32 V off, where 0.25 was allowed and predicting no change gives 0.44. That supports a large change's direction, and not its size. The other quantities are unchecked. No measured shift was compared for Ga. No measured shift was compared for Mo.", "limits": "There is no silicon channel, gate metal or fixed charge, and the layer was put at the interface by hand. The potentials have no explicit long-range electrostatics. PET-MAD's energies favour large dipoles more than r²SCAN's do, so it probably exaggerates differences between layers. The slab's free faces can set its gap. The melt's height is fixed by an assumed volume for each oxide, which the added thickness mostly repeats.", "note": "This is one small glass. Its step scatters from glass to glass by 0.6 to 1.2 V, depending on the layer, so only the mean of many is a prediction. A state's shares are as the DFT code divides it among the atoms, and another division would give other shares.", "zero_of_the_shifts": "The blank only adds HfO₂ to HfO₂, which should shift nothing, yet its vacuum step lies 0.26 ± 0.05 V from that of the stack with no layer, for an unknown cause. So the zero of these shifts is unsure by about that much, and those from the blank were mostly more negative than the measured ones.", "threshold_shift_of_all_cells_V": {"mean": 0.204, "standard_error": 0.068, "cells": 126, "mean_from_the_stack_with_no_layer": 0.467}, "r2SCAN": {"vacuum_step_hafnia_less_silica_eV": -2.425, "slab_gap_eV": 2.075, "highest_filled_state_shares": {"O": 0.95, "Si": 0.03, "Hf": 0.0, "Ga": 0.02, "Mo": 0.0}, "lowest_empty_state_shares": {"O": 0.4, "Si": 0.0, "Hf": 0.03, "Ga": 0.01, "Mo": 0.56}, "threshold_shift_V": 1.398, "largest_force_left_eV_per_angstrom": 0.113, "dopants": {"Ga": {"effective_coordination_number": 3.98, "oxygen_bond_angstrom": 1.857, "share_of_its_oxygens_on_Si": 0.27, "share_of_its_oxygens_on_Hf": 0.68}, "Mo": {"effective_coordination_number": 4.03, "oxygen_bond_angstrom": 1.785, "share_of_its_oxygens_on_Si": 0.0, "share_of_its_oxygens_on_Hf": 0.75}}, "Si_O_Si_bridges": 44, "oxygens_on_one_Si": 8, "O_O_bonds": 0}, "structure_from_the_learned_potentials": {"cell_angstrom": [10.5, 10.5, 29.0], "elements": "O Si O Si O O O O O O Si O Si O O O O Si O Si O O O Si O O Si O O O O Si Si Si O O Si O Si O O O O O O O Si Si Si O Si O Si Si O Si O O O O Si O Si Si O O O O O O Si O O Hf O O O O O O O Hf O O Hf O O Hf Hf Hf Hf O O O O O Hf O O O O O Hf O Hf Hf Hf O Hf O Hf Hf O O O Hf O Hf Hf O O O O Hf O O O O O O Hf O O Hf O O Hf O O Hf Hf O O O O O Ga O Mo O Ga O O O Mo O Ga O O O O Ga Ga O Ga O O", "tags": "10001100010110110101101110011001111100011100111000100111100001000000010011211212221112221112221121211221212112211211211221221222211222112112221111111111111111111111111", "positions_angstrom": [[1.524, 3.942, 9.407], [8.499, 0.38, 6.339], [6.005, 5.307, 7.931], [9.253, 5.872, 6.874], [7.182, 1.622, 11.897], [6.77, 3.627, 10.012], [2.183, 1.842, 8.119], [8.112, 10.235, 7.782], [0.698, 2.908, 6.199], [6.31, 8.874, 8.978], [9.8, 2.844, 7.046], [9.491, 5.546, 10.559], [1.052, 2.384, 9.138], [5.594, 0.103, 7.312], [3.04, 3.458, 11.546], [10.157, 10.359, 11.207], [1.512, 9.627, 7.788], [6.243, 8.18, 10.416], [10.091, 1.973, 8.383], [8.942, 6.876, 9.796], [4.237, 4.194, 9.399], [7.318, 10.379, 5.327], [6.428, 0.906, 9.662], [4.205, 2.612, 12.283], [6.173, 9.484, 11.449], [7.854, 5.862, 6.041], [1.434, 7.113, 6.024], [0.4, 8.319, 12.834], [2.749, 8.377, 9.76], [1.994, 0.681, 5.759], [9.397, 4.352, 7.412], [9.785, 8.922, 11.797], [0.487, 1.055, 11.841], [2.868, 4.397, 10.23], [8.483, 9.09, 12.752], [4.961, 7.24, 10.626], [5.011, 2.874, 6.124], [5.503, 6.865, 5.823], [4.252, 7.87, 5.831], [7.446, 7.108, 10.403], [3.23, 8.042, 12.35], [1.166, 1.729, 10.571], [9.069, 6.907, 8.137], [4.816, 9.271, 5.115], [9.777, 8.107, 10.397], [2.696, 5.929, 10.723], [6.972, 3.233, 11.612], [2.5, 8.381, 8.18], [2.096, 2.129, 6.515], [8.59, 2.023, 6.316], [3.38, 7.385, 10.894], [5.71, 4.23, 5.543], [5.738, 3.947, 8.807], [9.351, 5.187, 12.162], [8.225, 4.004, 12.219], [6.111, 0.595, 11.224], [0.32, 4.775, 12.771], [1.685, 7.072, 7.644], [0.053, 6.23, 5.906], [9.991, 10.393, 6.033], [1.025, 9.971, 6.258], [4.633, 1.188, 11.576], [6.66, 10.376, 8.494], [6.28, 5.552, 6.33], [3.852, 8.416, 7.298], [5.303, 1.534, 5.242], [3.381, 3.003, 6.09], [5.571, 2.79, 7.668], [1.128, 8.597, 5.43], [1.728, 0.444, 12.771], [5.718, 0.02, 5.689], [2.946, 6.941, 5.339], [10.084, 9.389, 19.004], [2.778, 8.037, 16.105], [6.394, 9.246, 22.065], [2.988, 7.645, 18.128], [8.122, 10.358, 20.297], [6.392, 4.0, 22.066], [10.056, 1.992, 12.713], [8.145, 3.673, 23.877], [8.144, 8.925, 23.878], [4.642, 5.114, 22.36], [3.604, 1.5, 16.237], [3.705, 5.024, 18.006], [9.729, 0.988, 19.477], [9.893, 9.248, 22.061], [1.151, 1.231, 23.824], [8.143, 10.362, 22.351], [7.69, 2.418, 17.124], [1.62, 9.112, 18.861], [6.534, 0.86, 19.795], [9.896, 1.273, 21.87], [4.645, 1.231, 23.824], [2.89, 4.001, 22.067], [6.151, 0.792, 17.797], [6.86, 7.542, 14.866], [4.644, 10.361, 22.352], [4.643, 0.269, 20.261], [1.141, 3.671, 23.885], [8.728, 4.006, 17.53], [1.148, 4.998, 20.308], [6.393, 6.524, 21.875], [2.893, 7.777, 23.456], [8.19, 5.147, 20.199], [2.892, 2.524, 23.452], [2.261, 1.226, 14.73], [9.894, 2.527, 23.452], [10.006, 5.239, 15.417], [2.63, 6.075, 19.515], [1.139, 8.924, 23.879], [1.143, 5.112, 22.359], [9.497, 7.773, 20.048], [8.189, 2.121, 15.281], [2.896, 1.278, 21.864], [2.665, 9.564, 14.8], [10.012, 4.507, 18.99], [4.639, 3.671, 23.88], [1.137, 4.708, 14.54], [10.425, 6.658, 16.657], [9.896, 3.996, 22.066], [8.136, 1.234, 23.822], [1.212, 7.611, 20.051], [1.149, 6.484, 23.828], [1.142, 10.364, 22.351], [7.522, 7.891, 19.951], [2.898, 6.527, 21.872], [2.892, 9.252, 22.07], [9.893, 6.523, 21.875], [8.145, 6.483, 23.83], [1.026, 5.448, 17.87], [6.577, 6.232, 19.762], [6.391, 1.274, 21.866], [4.644, 8.921, 23.878], [6.394, 7.775, 23.456], [4.644, 5.673, 20.21], [0.957, 8.716, 16.936], [9.894, 7.78, 23.454], [3.464, 2.531, 18.72], [0.15, 2.665, 19.166], [6.391, 2.526, 23.45], [8.145, 5.113, 22.357], [4.643, 6.481, 23.834], [1.304, 0.272, 20.146], [7.89, 2.204, 19.29], [3.065, 10.378, 18.279], [9.149, 0.725, 17.48], [9.922, 9.89, 16.399], [9.417, 6.683, 18.424], [3.91, 3.5, 17.167], [4.363, 6.603, 15.634], [9.742, 1.857, 14.47], [4.877, 9.046, 16.468], [3.563, 2.239, 13.697], [8.755, 6.346, 13.084], [5.764, 7.465, 16.202], [9.241, 8.253, 15.747], [8.615, 7.841, 14.026], [5.688, 3.37, 16.928], [0.221, 0.36, 15.101], [0.896, 2.757, 14.937], [5.543, 3.554, 12.351], [1.998, 9.107, 13.061], [3.007, 1.137, 19.858], [1.654, 6.646, 15.333], [4.503, 0.29, 17.243], [6.376, 6.681, 17.665], [2.986, 4.02, 15.736]]}, "structure_after_r2SCAN": {"cell_angstrom": [10.5, 10.5, 29.0], "elements": "O Si O Si O O O O O O Si O Si O O O O Si O Si O O O Si O O Si O O O O Si Si Si O O Si O Si O O O O O O O Si Si Si O Si O Si Si O Si O O O O Si O Si Si O O O O O O Si O O Hf O O O O O O O Hf O O Hf O O Hf Hf Hf Hf O O O O O Hf O O O O O Hf O Hf Hf Hf O Hf O Hf Hf O O O Hf O Hf Hf O O O O Hf O O O O O O Hf O O Hf O O Hf O O Hf Hf O O O O O Ga O Mo O Ga O O O Mo O Ga O O O O Ga Ga O Ga O O", "tags": "10001100010110110101101110011001111100011100111000100111100001000000010011211212221112221112221121211221212112211211211221221222211222112112221111111111111111111111111", "positions_angstrom": [[1.506, 3.905, 9.443], [8.499, 0.38, 6.339], [6.005, 5.307, 7.931], [9.253, 5.872, 6.874], [7.134, 1.582, 11.924], [6.761, 3.621, 10.024], [2.183, 1.842, 8.119], [8.112, 10.235, 7.782], [0.698, 2.908, 6.199], [6.282, 8.88, 8.982], [9.8, 2.844, 7.046], [9.409, 5.457, 10.533], [1.048, 2.352, 9.139], [5.594, 0.103, 7.312], [3.017, 3.462, 11.581], [10.194, 10.245, 11.226], [1.512, 9.627, 7.788], [6.23, 8.178, 10.413], [10.091, 1.973, 8.383], [8.944, 6.831, 9.79], [4.237, 4.164, 9.419], [7.318, 10.379, 5.327], [6.44, 0.9, 9.668], [4.185, 2.588, 12.28], [6.128, 9.472, 11.457], [7.854, 5.862, 6.041], [1.434, 7.113, 6.024], [0.37, 8.251, 12.927], [2.772, 8.371, 9.76], [1.994, 0.681, 5.759], [9.397, 4.352, 7.412], [9.796, 8.82, 11.827], [0.514, 0.965, 11.819], [2.861, 4.37, 10.233], [8.453, 8.985, 12.726], [4.969, 7.213, 10.642], [5.011, 2.874, 6.124], [5.503, 6.865, 5.823], [4.252, 7.87, 5.831], [7.468, 7.149, 10.401], [3.189, 7.95, 12.357], [1.183, 1.639, 10.548], [9.069, 6.907, 8.137], [4.816, 9.271, 5.115], [9.859, 7.974, 10.452], [2.689, 5.909, 10.686], [6.945, 3.19, 11.612], [2.5, 8.381, 8.18], [2.096, 2.129, 6.515], [8.59, 2.023, 6.316], [3.38, 7.353, 10.879], [5.71, 4.23, 5.543], [5.738, 3.947, 8.807], [9.312, 5.106, 12.136], [8.225, 3.901, 12.236], [6.074, 0.578, 11.211], [0.294, 4.724, 12.744], [1.685, 7.072, 7.644], [0.053, 6.23, 5.906], [9.991, 10.393, 6.033], [1.025, 9.971, 6.258], [4.596, 1.193, 11.521], [6.66, 10.376, 8.494], [6.28, 5.552, 6.33], [3.852, 8.416, 7.298], [5.303, 1.534, 5.242], [3.381, 3.003, 6.09], [5.571, 2.79, 7.668], [1.128, 8.597, 5.43], [1.748, 0.356, 12.768], [5.718, 0.02, 5.689], [2.946, 6.941, 5.339], [9.979, 9.257, 19.047], [2.726, 7.943, 16.144], [6.26, 9.129, 22.096], [2.887, 7.508, 18.164], [7.976, 10.266, 20.319], [6.258, 3.882, 22.097], [10.076, 1.901, 12.687], [8.01, 3.556, 23.908], [8.01, 8.807, 23.909], [4.508, 4.996, 22.391], [3.545, 1.385, 16.259], [3.631, 4.862, 18.041], [9.606, 0.845, 19.475], [9.759, 9.13, 22.093], [1.016, 1.114, 23.856], [8.008, 10.245, 22.383], [7.636, 2.294, 17.087], [1.516, 8.971, 18.898], [6.416, 0.798, 19.815], [9.762, 1.155, 21.902], [4.51, 1.114, 23.855], [2.756, 3.883, 22.098], [6.081, 0.666, 17.813], [6.832, 7.453, 14.923], [4.51, 10.244, 22.384], [4.528, 0.147, 20.289], [1.007, 3.554, 23.916], [8.682, 3.869, 17.511], [1.026, 4.86, 20.34], [6.259, 6.406, 21.906], [2.758, 7.66, 23.487], [8.066, 5.018, 20.217], [2.758, 2.407, 23.483], [2.248, 1.148, 14.712], [9.759, 2.409, 23.484], [9.993, 5.12, 15.4], [2.503, 5.917, 19.511], [1.004, 8.807, 23.91], [1.009, 4.994, 22.39], [9.402, 7.619, 20.06], [8.189, 2.031, 15.261], [2.761, 1.16, 21.896], [2.643, 9.465, 14.836], [9.916, 4.351, 19.006], [4.505, 3.554, 23.911], [1.119, 4.631, 14.499], [10.371, 6.529, 16.655], [9.762, 3.879, 22.097], [8.002, 1.117, 23.853], [1.106, 7.467, 20.077], [1.015, 6.366, 23.86], [1.008, 10.246, 22.382], [7.436, 7.751, 19.999], [2.764, 6.41, 21.903], [2.757, 9.134, 22.101], [9.758, 6.406, 21.906], [8.011, 6.366, 23.861], [0.946, 5.295, 17.899], [6.456, 6.11, 19.79], [6.257, 1.156, 21.897], [4.51, 8.803, 23.909], [6.26, 7.658, 23.488], [4.519, 5.542, 20.245], [0.888, 8.599, 16.964], [9.759, 7.662, 23.485], [3.494, 2.358, 18.738], [0.067, 2.508, 19.186], [6.257, 2.408, 23.481], [8.011, 4.996, 22.388], [4.509, 6.363, 23.865], [1.206, 0.146, 20.17], [7.808, 2.093, 19.277], [2.96, 10.234, 18.282], [9.089, 0.588, 17.471], [9.878, 9.779, 16.364], [9.359, 6.543, 18.432], [3.876, 3.361, 17.166], [4.298, 6.521, 15.633], [9.74, 1.77, 14.438], [4.842, 8.922, 16.56], [3.565, 2.164, 13.699], [8.705, 6.243, 13.082], [5.707, 7.35, 16.232], [9.224, 8.129, 15.723], [8.559, 7.737, 14.01], [5.654, 3.256, 16.915], [0.203, 0.28, 15.113], [0.889, 2.682, 14.894], [5.524, 3.524, 12.364], [1.984, 9.021, 13.091], [2.897, 1.01, 19.868], [1.629, 6.529, 15.382], [4.42, 0.182, 17.291], [6.272, 6.538, 17.706], [2.976, 3.903, 15.74]]}, "run_times": ["melt and quench of 2 cells with the learned potential PET-MAD, 64 runs (167 atoms): 2,276 to 6,122 s each on 4 vCPUs (AMD EPYC, Intel Xeon).", "r²SCAN relaxation, 128 runs (167 atoms): 87 to 890 s each on 16 vCPUs (AMD EPYC, Intel Xeon).", "HSE06 single point, 4 runs (167 atoms): 673 to 1,024 s each on 16 vCPUs (AMD EPYC, Intel Xeon)."]}